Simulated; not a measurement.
{"formula": "Pt5In2S6", "space_group": "P2_1/c", "property": "band gap under pressure", "method": {"name": "r²SCAN, from cells of slightly less and more volume with the shape and atoms relaxed, at 0 K", "program": "dft", "known_error": "In our tests of r²SCAN on nine mostly stiff crystals without moments, the gap's dE/d ln V was on average 1.0 eV from the measured one and its dE/dP 7 meV per GPa, though a soft crystal's error per GPa can be many times that."}, "notes": ["The slopes leave out spin–orbit coupling, which can change them."], "caution": "The crystal's structure or ground state is in some doubt; see the notes after the results.", "structure": {"cell": {"a": 6.904, "b": 6.987, "c": 12.383, "beta": 115.91}, "sites": [["Pt", "2a", 0, 0, 0], ["Pt", "4e", -0.0012, 0.0852, 0.2676], ["Pt", "4e", 0.5005, 0.1759, 0.7416], ["In", "4e", 0.3211, 0.6791, 0.9402], ["S", "4e", 0.1642, 0.1466, 0.8881], ["S", "4e", 0.2552, 0.0766, 0.1896], ["S", "4e", 0.2556, 0.5733, 0.1578]], "relaxed_in": "r²SCAN", "starting_structure": "a guess, made by putting other elements into another crystal's structure, and relaxing or resizing it with learned potentials"}, "values": {"gap_slope_with_pressure_meV_per_GPa": -48.4, "gap_slope_with_log_volume_eV": 3.3, "least_direct_gap_slope_with_log_volume_eV": 3.27, "hydrostatic_bulk_modulus_GPa": 68.3}, "ground_state": {"method": "r²SCAN", "program": "dft", "energy_above_hull_meV_per_atom": 93, "band_gap_eV": 0.3, "band_gap_with_spin_orbit_eV": 0.27, "magnetic_order": "none"}, "notes_on_the_results": {"notes": ["With 1% less and more volume (steps of 0.01 in ln V), and the shape and atoms relaxed, the pressure changes by +0.70 and −0.67 GPa, which is a bulk modulus of 68.3 GPa. Each 1% of volume changes a by 0.16%, b by 0.28% and c by 0.39%, and the angles too.", "The r²SCAN gap changes by −33 meV when squeezed and by +33 meV when stretched, so dE/d ln V is 3.30 eV and dE/dP is −48.4 meV per GPa.", "The least direct gap changes by −33 meV when squeezed and by +33 meV when stretched, so its dE/d ln V is 3.27 eV and its dE/dP is −47.8 meV per GPa.", "The remaining notes are on the crystal's structure and ground state.", "In r²SCAN, a gap as narrow as this crystal's is often half the real one, or less."]}, "run_times": {"this_property": ["r²SCAN relaxation in a fixed cell, 7 runs (26 atoms, 90 k-points): from 21 s (3 steps) to 1.9 min (5 steps) on 16 vCPUs, summing to 6.8 min.", "r²SCAN single point with band energies, 3 runs (26 atoms, 48 k-points, bands at 99 k-points): 18 to 36 s each on 16 vCPUs, summing to 79 s.", "Together these used 2.2 vCPU-hours."]}}